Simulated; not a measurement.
{"formula": "Ti5Mn4Al", "space_group": "P4/mmm", "property": "magnetic ground state among collinear orders", "method": {"name": "r²SCAN", "program": "dft", "known_error": "On metals of V to Ni other than oxides and halides in our tests, it told rightly whether a magnet has a net moment or is an antiferromagnet in 82 of 96, made strong magnets' net moments 14% too large on average, and gave moments to 13 of 22 that have no magnetic order. Its competing phases and elements may have used any of our builds. Put on one zero, their energies agreed within 0.13 meV per atom in nine of ten, but about one magnetic run in fifty ended in another state."}, "notes": ["The moments are spins alone, and a site's is that within a sphere whose radius is about 0.4 of its atom's shortest bond.", "A label such as Ti1 counts that element's sites, in the structure's order.", "Moments that are too large can reverse the polarisation's sign, as they do in iron.", "In our tests r²SCAN made most magnetic metals' net moments too large, a few by over half. A weak moment can be several times too large, and even a large one may not be real."], "caution": "Some of these results are doubtful; see the notes after them.", "values": {"magnetic_order": "ferrimagnetic", "kind_of_order_is_decided_in_this_method": false, "net_moment_μB_per_formula_unit": 2.3, "magnetisation_T": 0.19, "site_moments_μB": {"Ti1": -0.92, "Ti2": -0.6, "Ti3": -0.18, "Mn1": 2.39, "Mn2": 0.5}, "spin_polarisation_at_fermi_level_percent": -56, "list_of_orders": [{"order": "the ground state's order (spins opposed in all of the Mn1–Ti1 pairs at 2.62 Å, none of the Mn1–Mn1 pairs at 2.99 Å, none at 3.04 Å and none at 12.28 Å)", "energy_meV_per_magnetic_atom": 0}, {"order": "spins opposed in all of the Mn1–Ti1 pairs at 2.62 Å, none of the Mn1–Mn1 pairs at 2.99 Å, none at 3.04 Å and all at 12.28 Å", "energy_meV_per_magnetic_atom": 3.1}, {"order": "spins opposed in all of the Mn1–Mn1 pairs at 2.99 Å, none at 3.04 Å and all at 12.28 Å (no moment on Ti)", "energy_meV_per_magnetic_atom": 104}]}, "structure": {"cell": {"a": 3.037, "c": 15.271}, "sites": [["Ti", "1a", 0, 0, 0], ["Ti", "2g", 0, 0, 0.2019], ["Ti", "2g", 0, 0, 0.386], ["Mn", "2h", 0.5, 0.5, 0.098], ["Mn", "2h", 0.5, 0.5, 0.2991], ["Al", "1d", 0.5, 0.5, 0.5]], "relaxed_in": "r²SCAN", "starting_structure": "a calculated one from the Alexandria database"}, "ground_state": {"method": "r²SCAN", "program": "dft", "energy_above_hull_meV_per_atom": 22}, "notes_on_the_results": {"notes": ["By their coarse meshes of k-points, the list's energies can be several meV off.", "The polarisation is averaged over about 0.1 eV, and is negative since it favours the minority spin.", "The magnetic order is undecided, since the lowest states are too close to rank with confidence. One of them has opposed spins and no net moment, and the values are for another.", "This is the lowest state found from 38 collinear starts. The list's distances and energies, per magnetic atom, are from rougher runs with fewer k-points, on the structure relaxed from parallel spins. Some spins of a parallel start turned over by themselves, so there is no relaxed parallel state to compare with. The list leaves out further states, from +175 up. The atoms that count as magnetic here are half of the Mn."]}}